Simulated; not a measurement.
{"formula": "CsTlIBr", "space_group": "R3m", "property": "electric field gradients and quadrupole couplings", "method": {"name": "r²SCAN+rVV10", "program": "dft", "known_error": "In our tests on 74 crystals, 83 quadrupole couplings of various elements lay typically 10% from the measured ones, and within 25% four times in five, though small ones can be far off."}, "notes": ["The gradients are for atoms at rest. Vzz is the tensor's principal value of largest size. A coupling is the size of eQVzz/h, for the isotope's tabulated quadrupole moment Q (Stone, IAEA, INDC(NDS)-0833, 2021).", "Spin–orbit coupling is left out, which can move the gradients at and beside Tl and I. In our tests it moved some heavy elements' by next to nothing, and Bi's in Bi₂Se₃ by over half.", "We haven't compared a gradient at Tl with measurement, so the known error doesn't cover it.", "The remaining notes are on the crystal's structure and ground state.", "Without spin–orbit coupling, the gap in r²SCAN+rVV10 of a halide of Tl or Pb is typically about 10% too narrow.", "With spin–orbit coupling a gap in r²SCAN+rVV10 is usually too narrow, so it needn't be nearer the real one than the gap without."], "structure": {"cell": {"a": 4.874, "c": 25.944}, "sites": [["Cs", "3a", 0, 0, 0], ["Tl", "3a", 0, 0, 0.157], ["I", "3a", 0, 0, 0.5688], ["Br", "3a", 0, 0, 0.7514]], "relaxed_in": "r²SCAN+rVV10", "starting_structure": "a calculated one from the Alexandria database"}, "values": {"sites": {"Cs": {"Vzz_1e21_V_per_m2": -5.26, "asymmetry": 0.0, "isotope": "133Cs", "quadrupole_coupling_size_MHz": 0.436, "highest_NQR_line_MHz": 0.093}, "Tl": {"Vzz_1e21_V_per_m2": 0.56, "asymmetry": 0.0}, "I": {"Vzz_1e21_V_per_m2": 1.82, "asymmetry": 0.0, "isotope": "127I", "quadrupole_coupling_size_MHz": 30.3, "highest_NQR_line_MHz": 9.08}, "Br": {"Vzz_1e21_V_per_m2": 0.074, "asymmetry": 0.0, "Vzz_axis": "along c", "isotope": "79Br", "quadrupole_coupling_size_MHz": 0.555, "highest_NQR_line_MHz": 0.278}}}, "ground_state": {"method": "r²SCAN+rVV10", "program": "dft", "energy_above_hull_meV_per_atom": 67, "magnetic_order": "none"}, "notes_on_the_results": {"notes": ["By Löwdin's projections, Br's p orbital along the axis of Vzz holds 1.80 electrons, and the two across it 1.81 each on average. These counts move charge from anions to cations, so they compare only between sites with like neighbours, and to about 0.03 electron. In our tests an imbalance of under 0.2 electron followed the gradient poorly."]}, "run_times": {"this_property": ["r²SCAN+rVV10 single point with electric field gradients (4 atoms, 256 k-points): 12 s on 4 vCPUs (Intel Xeon).", "r²SCAN+rVV10 single point (4 atoms, 256 k-points): 28 s on 4 vCPUs (Intel Xeon).", "Together these used 2.7 vCPU-minutes."]}}